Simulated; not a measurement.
{"formula": "Y4Ga12Sn", "space_group": "Im-3m", "property": "electric field gradients and quadrupole couplings", "method": {"name": "r²SCAN", "program": "dft", "known_error": "In our tests on 74 crystals, 83 quadrupole couplings of various elements lay typically 10% from the measured ones, and within 25% four times in five, though small ones can be far off."}, "notes": ["The gradients are for atoms at rest. Vzz is the tensor's principal value of largest size. A coupling is the size of eQVzz/h, for the isotope's tabulated quadrupole moment Q (Stone, IAEA, INDC(NDS)-0833, 2021). A site's number counts its element's sites in the structure's order.", "Spin–orbit coupling is left out, which can move the gradients at and beside Sn. In our tests it moved some heavy elements' by next to nothing, and Bi's in Bi₂Se₃ by over half.", "The remaining notes are on the crystal's structure and ground state.", "r²SCAN puts grey tin, the reference for Sn, about 0.1 eV per atom too far below white tin, the metal (against the real difference in Mehl et al., arXiv:2010.07168). So a metal's formation energy can be about 0.1 eV too high for each Sn atom, as our fit to measured intermetallics also finds, with a wide scatter. That changes its energy above the hull only where elemental Sn is a competing phase."], "caution": "Some of these results are doubtful; see the notes after them.", "values": {"sites": {"Y": {"Vzz_1e21_V_per_m2": 6.36, "asymmetry": 0.0}, "Ga1": {"Vzz_1e21_V_per_m2": 4.24, "asymmetry": 0.0, "Vzz_axis": "along ⟨100⟩", "isotope": "69Ga", "quadrupole_coupling_size_MHz": 17.5, "highest_NQR_line_MHz": 8.77}, "Ga2": {"Vzz_1e21_V_per_m2": 4.35, "asymmetry": 0.0, "Vzz_axis": "along ⟨100⟩ (towards a neighbouring Sn)", "isotope": "69Ga", "quadrupole_coupling_size_MHz": 18.0, "highest_NQR_line_MHz": 9.0}, "Sn": {"Vzz_1e21_V_per_m2": 0.0}}}, "structure": {"cell": {"a": 8.772}, "sites": [["Y", "8c", 0.25, 0.25, 0.25], ["Ga", "12d", 0.25, 0, 0.5], ["Ga", "12e", 0.3224, 0, 0], ["Sn", "2a", 0, 0, 0]], "relaxed_in": "r²SCAN", "starting_structure": "a calculated one from the Alexandria database"}, "ground_state": {"method": "r²SCAN", "program": "dft", "energy_above_hull_meV_per_atom": 71, "magnetic_order": "none"}, "notes_on_the_results": {"notes": ["At Ga1, a coarser mesh of k-points changes the gradient by 6%.", "By Löwdin's projections, Ga1's p orbital along the axis of Vzz holds 0.60 electrons, and the two across it 0.74 each on average; Ga2's p orbital along the axis of Vzz holds 0.65 electrons, and the two across it 0.76 each on average. These counts move charge from anions to cations, so they compare only between sites with like neighbours, and to about 0.03 electron. In our tests an imbalance of under 0.2 electron followed the gradient poorly.", "At Y, a coarser mesh of k-points may change the gradient by up to a quarter, or by 0.04 × 10²¹ V/m² where it is small."]}, "run_times": {"this_property": ["r²SCAN single point with electric field gradients, 2 runs (17 atoms): 37 s (7×7×7 k-mesh) and 46 s (500 k-points) on 4 vCPUs (Intel Xeon).", "r²SCAN single point (17 atoms, 7×7×7 k-mesh): 43 s on 4 vCPUs (Intel Xeon).", "Together these used 8.4 vCPU-minutes."]}}